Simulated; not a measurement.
{"formula": "Li2RuF6", "space_group": "P4_2/mnm", "property": "infrared spectrum", "method": {"name": "r²SCAN, from the harmonic vibrations at Γ and the Born charges, with those charges from Berry phases, and with the electronic permittivity in HSE06", "program": "dft", "known_error": "In our tests of r²SCAN on 200 measured infrared and Raman lines of 41 crystals, half of the frequencies were within 1.6% and nine in ten within 7%, soft ones worst, but no intensity was compared with a measurement; none of those tests was on a magnet."}, "notes": ["In our tests HSE06's electronic permittivity was 5% below the measured one in MnO, and 7 to 25% below PBEsol+U's in four oxides.", "By symmetry, the optical modes are 4A1g + 2B1g + 4B2g + 6Eg, seen in Raman spectra alone; 4A2u + 8Eu, seen in infrared spectra alone; and A1u + 2A2g + 5B1u + B2u, seen in neither.", "Only a few kinds of bond are examined in naming a mode's motion, so it may also stretch others.", "The magnetic order has less symmetry than the atoms, and the modes are averaged over its domains, so any splitting that it causes is left out.", "The lines are at their harmonic, transverse frequencies. Stability away from Γ wasn't calculated. Intensities are areas, averaged over directions and for a mole of the formula as it's written. A relative one has the largest as 100, and is null where symmetry forbids the line. Brackets give the direction of the field that is absorbed. Only the main shares of the kinetic energy are given.", "The remaining notes are on the crystal's structure and ground state.", "r²SCAN can choose the wrong magnetic order, or give one to a crystal that really has none."], "caution": "The crystal's structure or ground state is in some doubt; see the notes after the results.", "values": {"infrared_active_lines": 12, "strongest_line_cm-1": 552, "its_intensity_km_per_mol": 865, "total_intensity_km_per_mol": 3041, "highest_polar_longitudinal_frequency_cm-1": 674, "lines": [{"frequency_cm-1": 61, "symmetry": "B1g", "relative_intensity": null, "raman_active": true, "kinetic_energy": "F 100%", "motion": "turns RuF₆ groups"}, {"frequency_cm-1": 87, "symmetry": "Eu (⊥ c)", "relative_intensity": 0, "raman_active": false, "kinetic_energy": "Ru 53%, F 45%", "motion": "shifts RuF₆ groups"}, {"frequency_cm-1": 112, "symmetry": "A2g", "relative_intensity": null, "raman_active": false, "kinetic_energy": "F 100%", "motion": "turns RuF₆ groups"}, {"frequency_cm-1": 121, "symmetry": "B1u", "relative_intensity": null, "raman_active": false, "kinetic_energy": "Ru 57%, F 42%", "motion": "shifts RuF₆ groups"}, {"frequency_cm-1": 143, "symmetry": "Eg", "relative_intensity": null, "raman_active": true, "kinetic_energy": "F 88%", "motion": "turns RuF₆ groups"}, {"frequency_cm-1": 179, "symmetry": "Eg", "relative_intensity": null, "raman_active": true, "kinetic_energy": "F 89%", "motion": "turns RuF₆ groups"}, {"frequency_cm-1": 195, "symmetry": "A1u", "relative_intensity": null, "raman_active": false, "kinetic_energy": "F 100%", "motion": "bends RuF₆ groups"}, {"frequency_cm-1": 228, "symmetry": "Eg", "relative_intensity": null, "raman_active": true, "kinetic_energy": "F 99%", "motion": "bends RuF₆ groups"}, {"frequency_cm-1": 232, "symmetry": "B1g", "relative_intensity": null, "raman_active": true, "kinetic_energy": "F 100%", "motion": "bends RuF₆ groups"}, {"frequency_cm-1": 233, "symmetry": "Eu (⊥ c)", "relative_intensity": 24, "raman_active": false, "kinetic_energy": "F 63%, Li 23%", "motion": "bends RuF₆ groups"}, {"frequency_cm-1": 236, "symmetry": "B2u", "relative_intensity": null, "raman_active": false, "kinetic_energy": "F 100%", "motion": "bends RuF₆ groups"}, {"frequency_cm-1": 245, "symmetry": "Eu (⊥ c)", "relative_intensity": 24, "raman_active": false, "kinetic_energy": "F 81%", "motion": "bends RuF₆ groups"}, {"frequency_cm-1": 252, "symmetry": "A2g", "relative_intensity": null, "raman_active": false, "kinetic_energy": "F 100%", "motion": "bends RuF₆ groups"}, {"frequency_cm-1": 255, "symmetry": "B1u", "relative_intensity": null, "raman_active": false, "kinetic_energy": "F 74%, Li 23%", "motion": "bends RuF₆ groups"}, {"frequency_cm-1": 261, "symmetry": "Eu (⊥ c)", "relative_intensity": 12, "raman_active": false, "kinetic_energy": "F 55%, Li 26%, Ru 19%", "motion": "bends RuF₆ groups"}, {"frequency_cm-1": 277, "symmetry": "B2g", "relative_intensity": null, "raman_active": true, "kinetic_energy": "F 89%", "motion": "bends RuF₆ groups"}, {"frequency_cm-1": 277, "symmetry": "Eg", "relative_intensity": null, "raman_active": true, "kinetic_energy": "Li 81%, F 19%"}, {"frequency_cm-1": 282, "symmetry": "A1g", "relative_intensity": null, "raman_active": true, "kinetic_energy": "F 99%", "motion": "bends RuF₆ groups"}, {"frequency_cm-1": 288, "symmetry": "A2u (∥ c)", "relative_intensity": 0, "raman_active": false, "kinetic_energy": "F 91%", "motion": "bends RuF₆ groups"}, {"frequency_cm-1": 299, "symmetry": "Eu (⊥ c)", "relative_intensity": 10, "raman_active": false, "kinetic_energy": "F 51%, Li 47%"}, {"frequency_cm-1": 344, "symmetry": "B1u", "relative_intensity": null, "raman_active": false, "kinetic_energy": "F 74%, Li 19%", "motion": "bends RuF₆ groups"}, {"frequency_cm-1": 344, "symmetry": "A2u (∥ c)", "relative_intensity": 54, "raman_active": false, "kinetic_energy": "Li 82%"}, {"frequency_cm-1": 347, "symmetry": "Eg", "relative_intensity": null, "raman_active": true, "kinetic_energy": "Li 94%"}, {"frequency_cm-1": 355, "symmetry": "B1u", "relative_intensity": null, "raman_active": false, "kinetic_energy": "Li 53%, F 46%"}, {"frequency_cm-1": 357, "symmetry": "Eu (⊥ c)", "relative_intensity": 52, "raman_active": false, "kinetic_energy": "Li 82%, F 18%"}, {"frequency_cm-1": 369, "symmetry": "A2u (∥ c)", "relative_intensity": 20, "raman_active": false, "kinetic_energy": "F 80%", "motion": "bends RuF₆ groups"}, {"frequency_cm-1": 381, "symmetry": "A1g", "relative_intensity": null, "raman_active": true, "kinetic_energy": "Li 96%"}, {"frequency_cm-1": 458, "symmetry": "B2g", "relative_intensity": null, "raman_active": true, "kinetic_energy": "Li 62%, F 38%"}, {"frequency_cm-1": 533, "symmetry": "Eg", "relative_intensity": null, "raman_active": true, "kinetic_energy": "F 99%", "motion": "stretches Ru–F antisymmetrically"}, {"frequency_cm-1": 538, "symmetry": "A1g", "relative_intensity": null, "raman_active": true, "kinetic_energy": "F 97%", "motion": "stretches Ru–F antisymmetrically"}, {"frequency_cm-1": 543, "symmetry": "A2u (∥ c)", "relative_intensity": 47, "raman_active": false, "kinetic_energy": "F 65%, Ru 33%", "motion": "stretches Ru–F antisymmetrically"}, {"frequency_cm-1": 552, "symmetry": "Eu (⊥ c)", "relative_intensity": 100, "raman_active": false, "kinetic_energy": "F 71%, Ru 28%", "motion": "stretches Ru–F antisymmetrically"}, {"frequency_cm-1": 565, "symmetry": "B2g", "relative_intensity": null, "raman_active": true, "kinetic_energy": "F 74%, Li 26%", "motion": "stretches Ru–F antisymmetrically"}, {"frequency_cm-1": 578, "symmetry": "Eu (⊥ c)", "relative_intensity": 8, "raman_active": false, "kinetic_energy": "F 66%, Ru 29%", "motion": "stretches Ru–F antisymmetrically"}, {"frequency_cm-1": 612, "symmetry": "A1g", "relative_intensity": null, "raman_active": true, "kinetic_energy": "F 100%", "motion": "stretches Ru–F symmetrically"}, {"frequency_cm-1": 614, "symmetry": "B2g", "relative_intensity": null, "raman_active": true, "kinetic_energy": "F 98%", "motion": "stretches Ru–F symmetrically"}, {"frequency_cm-1": 643, "symmetry": "B1u", "relative_intensity": null, "raman_active": false, "kinetic_energy": "F 64%, Ru 32%", "motion": "stretches Ru–F antisymmetrically"}]}, "structure": {"cell": {"a": 4.601, "c": 9.136}, "sites": [["Li", "4e", 0, 0, 0.3317], ["Ru", "2a", 0, 0, 0], ["F", "4f", 0.2907, 0.2907, 0], ["F", "8j", 0.3039, 0.3039, 0.3392]], "relaxed_in": "r²SCAN", "starting_structure": "a calculated one from the Materials Project"}, "ground_state": {"method": "r²SCAN", "program": "dft", "energy_above_hull_meV_per_atom": 0, "magnetic_order": "antiferromagnetic"}, "notes_on_the_results": {"notes": ["The Born charges, as means over directions and each element's atoms, are 1.21 for Li, 3.81 for Ru and −1.04 for F. A line's dipole needn't follow from the mean Born charges, since their principal values run from −2.10 to −0.53 for F.", "The remaining notes are on the crystal's structure and ground state.", "Without a U, the gap in r²SCAN of a compound with moments on an open d shell can be several times too narrow.", "The ground state leaves out spin–orbit coupling, which is strong on Ru, and can change or remove the moments, and with them the order and any gap."]}, "run_times": {"this_property": ["r²SCAN finite-difference Γ-point phonons with their ground state (36 atoms, 64 k-points, spin-polarised): 14 min on 16 vCPUs (Intel Xeon).", "r²SCAN single point with Berry-phase polarisation, 25 runs (36 atoms, 144 k-points, spin-polarised): 19 s to 3.8 min each on 16 vCPUs (Intel Xeon), summing to 40 min.", "HSE06 single point (36 atoms, 36 k-points, spin-polarised): 2.0 min on 16 vCPUs (Intel Xeon).", "HSE06 DFPT permittivity and Born charges with their ground state (36 atoms, 36 k-points, further k-points of its own for the field's response, spin-polarised): 8.4 min on 32 vCPUs (Intel Xeon).", "Together these used 20 vCPU-hours."]}}